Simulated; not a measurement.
{"material": "amorphous SiO₂/largely crystalline HfO₂ with an oxide layer of 75% P and 25% Ba", "family": "dipole layers between amorphous silica and largely crystalline hafnia", "design": {"dopant": "P", "codopant": "Ba", "share": 25}, "added_cations_1e14_per_cm2": {"Ba": 1.81, "P": 5.44}, "method": "Learned potentials made this structure. NEP89 quenched the two films, and PET-MAD relaxed them, and then, with every mass set to 25 u, melted the middle of the stack at 5000 K, held it at 3200 K for 4.5 ps, cooled it to 1400 K in 9 ps and then to 100 K, and relaxed it. r²SCAN at 500 eV (PAW, Γ point, dipole correction) then relaxed it for up to 12 steps, towards 0.12 eV/Å. Atoms tagged 0 stayed where the potentials put them, and those tagged 2 moved as one body. The undoped stacks' and crystalline oxides' values were calculated beforehand in the DFT code, with the same PAW files. A threshold shift is the vacuum step of a blank, which is the same stack with a layer of HfO₂, less this stack's. In trials with P alone, no chain of bonds joined the silica to the hafnia in 3 of 16 cells. The shift of such a cell is that of two separate faces with the oxide between them, and not of a bonded gate stack.", "check_against_measurements": "This method missed its check: for six elements, differences between mean shifts were 0.32 V off, where 0.25 was allowed and predicting no change gives 0.44. That supports a large change's direction, and not its size. The other quantities are unchecked. No measured shift was compared for Ba. No measured shift was compared for P.", "limits": "There is no silicon channel, gate metal or fixed charge, and the layer was put at the interface by hand. The potentials have no explicit long-range electrostatics. PET-MAD's energies favour large dipoles more than r²SCAN's do, so it probably exaggerates differences between layers. The slab's free faces can set its gap. The melt's height is fixed by an assumed volume for each oxide, which the added thickness mostly repeats.", "note": "This is one small glass. Its step scatters from glass to glass by 0.6 to 1.2 V, depending on the layer, so only the mean of many is a prediction. A state's shares are as the DFT code divides it among the atoms, and another division would give other shares.", "zero_of_the_shifts": "The blank only adds HfO₂ to HfO₂, which should shift nothing, yet its vacuum step lies 0.26 ± 0.05 V from that of the stack with no layer, for an unknown cause. So the zero of these shifts is unsure by about that much, and those from the blank were mostly more negative than the measured ones.", "threshold_shift_of_all_cells_V": {"mean": -0.817, "standard_error": 0.097, "cells": 127, "mean_from_the_stack_with_no_layer": -0.553}, "r2SCAN": {"vacuum_step_hafnia_less_silica_eV": -1.22, "slab_gap_eV": 4.135, "highest_filled_state_shares": {"O": 0.96, "Si": 0.01, "Hf": 0.0, "P": 0.03, "Ba": 0.01}, "lowest_empty_state_shares": {"O": 0.4, "Si": 0.0, "Hf": 0.6, "P": 0.0, "Ba": 0.0}, "threshold_shift_V": -0.195, "largest_force_left_eV_per_angstrom": 0.075, "dopants": {"Ba": {"effective_coordination_number": 4.76, "oxygen_bond_angstrom": 2.716, "share_of_its_oxygens_on_Si": 0.18, "share_of_its_oxygens_on_Hf": 0.27}, "P": {"effective_coordination_number": 3.85, "oxygen_bond_angstrom": 1.537, "share_of_its_oxygens_on_Si": 0.23, "share_of_its_oxygens_on_Hf": 0.41}}, "Si_O_Si_bridges": 45, "oxygens_on_one_Si": 6, "O_O_bonds": 0}, "structure_from_the_learned_potentials": {"cell_angstrom": [10.5, 10.5, 30.0], "elements": "O O O O O Si Si O Si Si Si O Si Si O O O Si O Si Si O O Si Si Si O O O O O Si O O O O O O O O Si O O O Si O O O O O O O O Si O O O Si Si O Si Si Si O Si O Si O O O O O Hf O O O Hf O Hf O O O O O O O Hf O O O Hf Hf O O O O Hf O O O O O O Hf Hf O Hf O Hf O O Hf O O Hf Hf O O Hf O Hf O Hf O Hf O Hf O O Hf O Hf O O Hf O O O O O O O Hf Hf O P O O O P O Ba P O O P O O O O P O O O O O O Ba P", "tags": "1010110000001111001011010011000100110011101000010101110010110100101101102112222212121122122122212121111111122221112221122112111222121212212112111111111111111111111111111", "positions_angstrom": [[10.13, 6.548, 12.253], [6.463, 9.793, 5.154], [0.918, 2.748, 14.507], [7.145, 3.904, 5.535], [7.582, 5.468, 12.248], [9.401, 0.936, 8.956], [5.062, 9.721, 5.992], [4.737, 3.018, 6.078], [2.286, 0.317, 6.072], [1.471, 7.931, 7.34], [6.609, 5.971, 8.427], [3.157, 4.156, 7.808], [3.159, 5.282, 11.775], [2.292, 3.366, 14.122], [1.254, 8.222, 8.918], [4.784, 4.914, 11.811], [5.326, 6.929, 8.052], [5.747, 4.28, 6.27], [2.997, 6.862, 11.873], [3.699, 2.698, 7.268], [1.263, 9.587, 9.798], [4.475, 0.824, 10.864], [3.79, 0.089, 5.436], [6.122, 5.747, 11.488], [8.681, 3.822, 6.103], [6.807, 9.943, 8.421], [10.336, 10.365, 9.736], [3.702, 9.206, 12.336], [4.597, 8.189, 5.882], [6.177, 4.528, 7.82], [0.676, 4.201, 8.447], [3.509, 1.315, 9.638], [8.748, 3.639, 7.722], [8.982, 10.395, 5.215], [2.409, 4.543, 12.994], [6.654, 5.631, 9.973], [1.889, 9.407, 6.783], [8.011, 6.479, 7.706], [9.631, 2.384, 9.694], [7.775, 0.623, 9.03], [2.165, 3.988, 9.115], [4.516, 2.015, 8.486], [5.81, 7.314, 11.704], [9.978, 0.842, 7.431], [9.97, 1.032, 5.815], [5.452, 10.163, 7.531], [8.366, 7.775, 5.392], [2.408, 2.521, 9.831], [2.732, 6.909, 7.088], [1.398, 9.06, 11.311], [0.962, 0.732, 5.207], [3.272, 2.189, 13.422], [2.551, 0.01, 9.365], [2.378, 8.264, 12.309], [9.45, 2.54, 5.456], [2.49, 1.681, 6.945], [8.261, 7.635, 10.91], [7.912, 9.303, 5.733], [6.823, 8.404, 11.038], [6.427, 8.866, 9.546], [9.066, 6.73, 6.447], [8.847, 6.142, 11.333], [4.341, 6.862, 6.743], [4.889, 5.607, 5.838], [4.881, 10.266, 12.042], [9.337, 5.275, 5.765], [9.679, 3.88, 9.046], [6.408, 9.728, 11.876], [0.046, 7.358, 6.777], [2.52, 4.998, 10.31], [9.307, 5.065, 10.162], [7.828, 9.237, 7.367], [9.607, 9.462, 23.306], [9.333, 4.204, 19.203], [4.041, 4.354, 19.331], [0.22, 0.712, 23.027], [6.939, 7.712, 24.397], [5.787, 2.462, 24.836], [4.348, 2.46, 23.317], [2.979, 9.454, 24.779], [9.37, 9.626, 20.923], [0.535, 5.962, 24.842], [8.903, 1.438, 18.971], [5.788, 5.965, 24.836], [4.862, 8.933, 17.308], [9.324, 2.448, 21.207], [6.94, 4.213, 24.402], [2.978, 5.957, 24.79], [4.23, 0.731, 19.261], [0.221, 4.21, 23.03], [9.604, 2.462, 23.309], [2.772, 7.722, 20.782], [2.942, 0.71, 22.831], [5.468, 4.21, 23.02], [2.979, 2.452, 24.795], [1.702, 7.88, 18.899], [9.606, 5.962, 23.305], [4.058, 2.509, 21.122], [0.536, 2.459, 24.846], [6.686, 7.72, 19.134], [6.739, 2.361, 20.72], [4.178, 7.694, 19.416], [9.585, 7.576, 19.302], [5.189, 2.675, 19.346], [0.1, 5.781, 19.389], [6.855, 5.997, 20.962], [0.162, 9.369, 19.244], [5.469, 7.708, 23.011], [4.35, 5.958, 23.316], [2.945, 7.698, 22.831], [8.226, 2.466, 24.774], [8.021, 7.717, 20.632], [1.075, 0.754, 19.099], [4.086, 5.961, 21.231], [1.688, 7.707, 24.416], [1.686, 4.207, 24.422], [8.195, 4.212, 22.817], [1.552, 6.024, 20.791], [5.404, 6.001, 19.486], [8.195, 0.716, 22.817], [6.936, 0.713, 24.4], [9.345, 5.882, 21.152], [2.72, 0.676, 20.679], [8.226, 9.463, 24.767], [2.683, 4.224, 20.756], [1.567, 2.397, 21.051], [7.895, 0.728, 20.757], [2.943, 4.2, 22.838], [0.536, 9.46, 24.843], [4.352, 9.458, 23.308], [1.565, 9.423, 20.817], [1.688, 0.708, 24.418], [2.941, 7.362, 16.664], [0.223, 7.713, 23.022], [7.915, 4.231, 20.669], [5.788, 9.462, 24.83], [8.227, 5.966, 24.769], [4.084, 9.49, 21.162], [8.197, 7.71, 22.815], [6.793, 9.551, 20.852], [6.554, 4.282, 19.13], [5.466, 0.712, 23.015], [0.144, 2.512, 19.631], [5.338, 9.377, 19.339], [4.852, 3.044, 17.356], [1.553, 7.566, 17.347], [0.845, 8.834, 16.926], [1.369, 7.865, 13.569], [4.598, 1.669, 15.486], [8.219, 0.561, 17.823], [5.029, 7.532, 15.202], [7.218, 6.068, 15.266], [4.679, 3.227, 15.879], [8.262, 1.176, 16.477], [1.33, 4.066, 19.169], [3.822, 1.025, 14.297], [0.768, 6.266, 17.376], [5.026, 0.516, 13.473], [9.038, 9.769, 17.932], [5.168, 6.364, 17.369], [4.579, 7.592, 16.628], [5.77, 3.954, 15.173], [2.784, 0.071, 14.731], [3.26, 3.774, 15.459], [9.577, 8.854, 13.402], [6.83, 0.393, 18.549], [9.834, 6.703, 14.719], [0.092, 0.336, 15.066], [10.278, 7.537, 13.558]]}, "structure_after_r2SCAN": {"cell_angstrom": [10.5, 10.5, 30.0], "elements": "O O O O O Si Si O Si Si Si O Si Si O O O Si O Si Si O O Si Si Si O O O O O Si O O O O O O O O Si O O O Si O O O O O O O O Si O O O Si Si O Si Si Si O Si O Si O O O O O Hf O O O Hf O Hf O O O O O O O Hf O O O Hf Hf O O O O Hf O O O O O O Hf Hf O Hf O Hf O O Hf O O Hf Hf O O Hf O Hf O Hf O Hf O Hf O O Hf O Hf O O Hf O O O O O O O Hf Hf O P O O O P O Ba P O O P O O O O P O O O O O O Ba P", "tags": "1010110000001111001011010011000100110011101000010101110010110100101101102112222212121122122122212121111111122221112221122112111222121212212112111111111111111111111111111", "positions_angstrom": [[10.243, 6.672, 12.191], [6.463, 9.793, 5.154], [1.143, 3.258, 14.539], [7.145, 3.904, 5.535], [7.696, 5.558, 12.226], [9.4, 0.958, 8.956], [5.062, 9.721, 5.992], [4.737, 3.018, 6.078], [2.286, 0.317, 6.072], [1.471, 7.931, 7.34], [6.609, 5.971, 8.427], [3.157, 4.156, 7.808], [3.25, 5.537, 11.626], [2.489, 3.877, 14.085], [1.263, 8.265, 8.92], [4.828, 5.05, 11.706], [5.326, 6.929, 8.052], [5.747, 4.28, 6.27], [3.172, 7.135, 11.55], [3.699, 2.698, 7.268], [1.297, 9.658, 9.76], [4.461, 0.851, 10.862], [3.79, 0.089, 5.436], [6.219, 5.834, 11.51], [8.681, 3.822, 6.103], [6.807, 9.943, 8.421], [10.351, 10.403, 9.74], [3.822, 9.386, 12.549], [4.597, 8.189, 5.882], [6.177, 4.528, 7.82], [0.676, 4.201, 8.447], [3.513, 1.355, 9.642], [8.748, 3.639, 7.722], [8.982, 10.395, 5.215], [2.478, 5.017, 12.932], [6.706, 5.715, 9.976], [1.889, 9.407, 6.783], [8.011, 6.479, 7.706], [9.619, 2.41, 9.696], [7.779, 0.634, 9.014], [2.17, 4.024, 9.113], [4.516, 2.015, 8.486], [5.922, 7.398, 11.781], [9.978, 0.842, 7.431], [9.97, 1.032, 5.815], [5.452, 10.163, 7.531], [8.366, 7.775, 5.392], [2.435, 2.58, 9.862], [2.732, 6.909, 7.088], [1.564, 9.279, 11.296], [0.962, 0.732, 5.207], [3.496, 2.73, 13.353], [2.555, 0.085, 9.267], [2.549, 8.433, 12.242], [9.45, 2.54, 5.456], [2.49, 1.681, 6.945], [8.324, 7.741, 10.906], [7.912, 9.303, 5.733], [6.879, 8.501, 11.077], [6.427, 8.907, 9.58], [9.066, 6.73, 6.447], [8.936, 6.244, 11.309], [4.341, 6.862, 6.743], [4.889, 5.607, 5.838], [4.973, 10.433, 12.118], [9.337, 5.275, 5.765], [9.679, 3.908, 9.048], [6.477, 9.847, 11.901], [0.046, 7.358, 6.777], [2.532, 5.099, 10.243], [9.352, 5.131, 10.136], [7.828, 9.237, 7.367], [10.278, 10.726, 22.991], [9.992, 5.457, 18.878], [4.716, 5.569, 18.986], [0.89, 1.976, 22.712], [7.609, 8.975, 24.082], [6.458, 3.725, 24.521], [5.018, 3.724, 23.002], [3.65, 10.717, 24.464], [10.034, 10.899, 20.56], [1.205, 7.226, 24.527], [9.554, 2.738, 18.617], [6.458, 7.229, 24.521], [5.606, 10.117, 16.99], [9.998, 3.699, 20.882], [7.61, 5.476, 24.087], [3.648, 7.22, 24.475], [4.895, 1.956, 18.968], [0.891, 5.474, 22.715], [10.275, 3.726, 22.994], [3.438, 8.989, 20.473], [3.612, 1.974, 22.516], [6.138, 5.474, 22.705], [3.649, 3.716, 24.48], [2.445, 9.221, 18.566], [10.276, 7.226, 22.99], [4.734, 3.762, 20.804], [1.206, 3.723, 24.531], [7.378, 8.952, 18.842], [7.412, 3.613, 20.397], [4.873, 8.936, 19.135], [10.279, 8.834, 18.98], [5.849, 3.892, 19.03], [0.766, 7.014, 19.084], [7.534, 7.219, 20.651], [0.846, 10.621, 18.895], [6.139, 8.972, 22.696], [5.021, 7.222, 23.001], [3.615, 8.962, 22.516], [8.897, 3.729, 24.459], [8.707, 8.96, 20.32], [1.755, 2.0, 18.8], [4.752, 7.186, 20.913], [2.358, 8.971, 24.1], [2.356, 5.471, 24.107], [8.866, 5.476, 22.502], [2.233, 7.294, 20.452], [6.068, 7.232, 19.209], [8.865, 1.98, 22.502], [7.606, 1.976, 24.085], [10.02, 7.14, 20.834], [3.374, 1.918, 20.369], [8.897, 10.726, 24.452], [3.362, 5.473, 20.436], [2.239, 3.648, 20.743], [8.564, 1.968, 20.439], [3.613, 5.463, 22.523], [1.207, 10.723, 24.528], [5.022, 10.722, 22.993], [2.215, 10.67, 20.519], [2.358, 1.972, 24.103], [3.631, 8.648, 16.338], [0.894, 8.976, 22.706], [8.583, 5.459, 20.341], [6.458, 10.726, 24.514], [8.898, 7.229, 24.454], [4.743, 10.745, 20.856], [8.868, 8.973, 22.499], [7.453, 10.79, 20.575], [7.226, 5.513, 18.766], [6.136, 1.976, 22.7], [0.826, 3.755, 19.307], [6.02, 10.613, 19.044], [5.454, 4.005, 16.996], [2.264, 8.787, 17.057], [1.401, 9.945, 16.614], [1.575, 7.917, 13.467], [4.94, 2.316, 15.341], [8.857, 1.845, 17.505], [5.756, 8.606, 14.923], [7.537, 6.486, 15.289], [5.002, 3.911, 15.562], [8.733, 2.431, 16.157], [1.997, 5.312, 18.884], [4.077, 1.587, 14.237], [1.566, 7.446, 17.142], [5.189, 0.942, 13.378], [9.743, 11.089, 17.534], [5.782, 7.542, 17.122], [5.288, 8.782, 16.324], [5.911, 4.596, 14.601], [3.04, 0.688, 14.762], [3.507, 4.352, 15.355], [9.826, 9.022, 13.292], [7.522, 1.607, 18.311], [10.047, 6.897, 14.667], [0.234, 0.908, 14.733], [10.473, 7.686, 13.471]]}, "run_times": ["melt and quench of 2 cells with the learned potential PET-MAD, 64 runs (169 atoms): 2,009 to 7,471 s each on 4 vCPUs (AMD EPYC, Intel Xeon).", "r²SCAN relaxation, 128 runs (169 atoms): 152 to 1,384 s each on 16 vCPUs (AMD EPYC, Intel Xeon).", "HSE06 single point, 4 runs (169 atoms): 619 to 763 s each on 16 vCPUs (AMD EPYC)."]}